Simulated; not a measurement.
{"formula": "C13H9N3O6S4", "space_group": "P-1", "property": "electric field gradients and quadrupole couplings", "method": {"name": "r²SCAN+rVV10", "program": "dft", "known_error": "In our tests on 74 crystals, 83 quadrupole couplings of various elements lay typically 10% from the measured ones, and within 25% four times in five, though small ones can be far off."}, "notes": ["The gradients are for atoms at rest. Vzz is the tensor's principal value of largest size. A coupling is the size of eQVzz/h, for the isotope's tabulated quadrupole moment Q (Stone, IAEA, INDC(NDS)-0833, 2021). A site's number counts its element's sites in the structure's order.", "Our tests had no ²H, and no ¹⁴N in a molecule. Where water or a CH₃, NH₃ or NH₄ group turns, a measured coupling is an average, and can be far smaller."], "caution": "Some of these results are doubtful; see the notes after them.", "structure": {"cell": {"a": 7.872, "b": 9.564, "c": 11.382, "alpha": 88.64, "beta": 73.67, "gamma": 76.46}, "sites": [["C", "2i", 0.0309, 0.1795, 0.1499], ["C", "2i", 0.0559, 0.3497, 0.2945], ["C", "2i", 0.056, 0.975, 0.4434], ["C", "2i", 0.0813, 0.4761, 0.9565], ["C", "2i", 0.1291, 0.2619, 0.1884], ["C", "2i", 0.1192, 0.6522, 0.6363], ["C", "2i", 0.1451, 0.8165, 0.7777], ["C", "2i", 0.1916, 0.8595, 0.2254], ["C", "2i", 0.2288, 0.7334, 0.6671], ["C", "2i", 0.3314, 0.3575, 0.7643], ["C", "2i", 0.3154, 0.9263, 0.2419], ["C", "2i", 0.4051, 0.446, 0.8129], ["C", "2i", 0.4226, 0.7205, 0.5952], ["H", "2i", 0.0893, 0.1138, 0.0658], ["H", "2i", 0.1327, 0.4149, 0.3239], ["H", "2i", 0.2048, 0.8026, 0.141], ["H", "2i", 0.4007, 0.2887, 0.6827], ["H", "2i", 0.4416, 0.9295, 0.1739], ["H", "2i", 0.4357, 0.814, 0.5391], ["H", "2i", 0.4734, 0.6245, 0.535], ["H", "2i", 0.5086, 0.7167, 0.6558], ["H", "2i", 0.4579, 0.5402, 0.2244], ["O", "2i", 0.1609, 0.4367, 0.5344], ["O", "2i", 0.1964, 0.927, 0.9372], ["O", "2i", 0.2685, 0.6056, 0.4302], ["O", "2i", 0.3658, 0.9462, 0.7539], ["O", "2i", 0.3776, 0.1793, 0.0221], ["O", "2i", 0.4004, 0.3277, 0.1553], ["N", "2i", 0.1894, 0.5579, 0.5258], ["N", "2i", 0.2435, 0.902, 0.8261], ["N", "2i", 0.3153, 0.2549, 0.1169], ["S", "2i", -0.0022, 0.8673, 0.3461], ["S", "2i", 0.1107, 0.3489, 0.8407], ["S", "2i", 0.2728, 0.5434, 0.947], ["S", "2i", 0.2699, 0.0138, 0.3829]], "relaxed_in": "r²SCAN+rVV10", "starting_structure": "a measured one from the Crystallography Open Database"}, "values": {"sites": {"C1": {"Vzz_1e21_V_per_m2": 3.77, "asymmetry": 0.37}, "C2": {"Vzz_1e21_V_per_m2": 3.28, "asymmetry": 0.33}, "C3": {"Vzz_1e21_V_per_m2": 2.37, "asymmetry": 0.23}, "C4": {"Vzz_1e21_V_per_m2": 2.3, "asymmetry": 0.23}, "C5": {"Vzz_1e21_V_per_m2": -2.66, "asymmetry": 0.77}, "C6": {"Vzz_1e21_V_per_m2": 2.53, "asymmetry": 0.98}, "C7": {"Vzz_1e21_V_per_m2": 2.45, "asymmetry": 0.94}, "C8": {"Vzz_1e21_V_per_m2": -2.26, "asymmetry": 0.27}, "C9": {"Vzz_1e21_V_per_m2": 3.2, "asymmetry": 0.22}, "C10": {"Vzz_1e21_V_per_m2": -2.17, "asymmetry": 0.42}, "C11": {"Vzz_1e21_V_per_m2": -2.6, "asymmetry": 0.17}, "C12": {"Vzz_1e21_V_per_m2": -2.5, "asymmetry": 0.18}, "C13": {"Vzz_1e21_V_per_m2": 1.55, "asymmetry": 0.36}, "H1": {"Vzz_1e21_V_per_m2": 2.73, "asymmetry": 0.04, "isotope": "2H", "quadrupole_coupling_size_MHz": 0.188, "highest_NQR_line_MHz": 0.143}, "H2": {"Vzz_1e21_V_per_m2": 2.83, "asymmetry": 0.06, "isotope": "2H", "quadrupole_coupling_size_MHz": 0.196, "highest_NQR_line_MHz": 0.15}, "H3": {"Vzz_1e21_V_per_m2": 2.89, "asymmetry": 0.08, "isotope": "2H", "quadrupole_coupling_size_MHz": 0.2, "highest_NQR_line_MHz": 0.154}, "H4": {"Vzz_1e21_V_per_m2": 2.92, "asymmetry": 0.08, "isotope": "2H", "quadrupole_coupling_size_MHz": 0.202, "highest_NQR_line_MHz": 0.155}, "H5": {"Vzz_1e21_V_per_m2": 2.83, "asymmetry": 0.06, "isotope": "2H", "quadrupole_coupling_size_MHz": 0.196, "highest_NQR_line_MHz": 0.15}, "H6": {"Vzz_1e21_V_per_m2": 2.75, "asymmetry": 0.04, "isotope": "2H", "quadrupole_coupling_size_MHz": 0.19, "highest_NQR_line_MHz": 0.144}, "H7": {"Vzz_1e21_V_per_m2": 2.9, "asymmetry": 0.07, "isotope": "2H", "quadrupole_coupling_size_MHz": 0.2, "highest_NQR_line_MHz": 0.154}, "H8": {"Vzz_1e21_V_per_m2": 2.76, "asymmetry": 0.05, "isotope": "2H", "quadrupole_coupling_size_MHz": 0.19, "highest_NQR_line_MHz": 0.145}, "H9": {"Vzz_1e21_V_per_m2": 2.87, "asymmetry": 0.07, "isotope": "2H", "quadrupole_coupling_size_MHz": 0.198, "highest_NQR_line_MHz": 0.152}, "O1": {"Vzz_1e21_V_per_m2": -22.3, "asymmetry": 0.65, "isotope": "17O", "quadrupole_coupling_size_MHz": 13.8, "highest_NQR_line_MHz": 3.87}, "O2": {"Vzz_1e21_V_per_m2": -22.2, "asymmetry": 0.66, "isotope": "17O", "quadrupole_coupling_size_MHz": 13.8, "highest_NQR_line_MHz": 3.85}, "O3": {"Vzz_1e21_V_per_m2": -22.3, "asymmetry": 0.63, "isotope": "17O", "quadrupole_coupling_size_MHz": 13.8, "highest_NQR_line_MHz": 3.88}, "O4": {"Vzz_1e21_V_per_m2": -22.2, "asymmetry": 0.7, "isotope": "17O", "quadrupole_coupling_size_MHz": 13.7, "highest_NQR_line_MHz": 3.82}, "O5": {"Vzz_1e21_V_per_m2": -22.4, "asymmetry": 0.65, "isotope": "17O", "quadrupole_coupling_size_MHz": 13.9, "highest_NQR_line_MHz": 3.89}, "O6": {"Vzz_1e21_V_per_m2": -21.6, "asymmetry": 0.75, "isotope": "17O", "quadrupole_coupling_size_MHz": 13.4, "highest_NQR_line_MHz": 3.69}, "N1": {"Vzz_1e21_V_per_m2": -2.0, "asymmetry": 0.64, "Vzz_axis": "at 62° to its shortest bond (to O)", "isotope": "14N", "quadrupole_coupling_size_MHz": 0.988, "highest_NQR_line_MHz": 0.898}, "N2": {"Vzz_1e21_V_per_m2": -1.91, "asymmetry": 0.47, "Vzz_axis": "at 61° to its shortest bond (to O)", "isotope": "14N", "quadrupole_coupling_size_MHz": 0.942, "highest_NQR_line_MHz": 0.818}, "N3": {"Vzz_1e21_V_per_m2": -1.81, "asymmetry": 0.74, "Vzz_axis": "at 60° to its shortest bond (to O)", "isotope": "14N", "quadrupole_coupling_size_MHz": 0.896, "highest_NQR_line_MHz": 0.837}, "S1": {"Vzz_1e21_V_per_m2": 19.7, "asymmetry": 0.94, "isotope": "33S", "quadrupole_coupling_size_MHz": 33.1, "highest_NQR_line_MHz": 18.8}, "S2": {"Vzz_1e21_V_per_m2": 19.2, "asymmetry": 0.92, "isotope": "33S", "quadrupole_coupling_size_MHz": 32.2, "highest_NQR_line_MHz": 18.2}, "S3": {"Vzz_1e21_V_per_m2": 19.9, "asymmetry": 0.95, "isotope": "33S", "quadrupole_coupling_size_MHz": 33.4, "highest_NQR_line_MHz": 19.0}, "S4": {"Vzz_1e21_V_per_m2": 19.7, "asymmetry": 0.93, "isotope": "33S", "quadrupole_coupling_size_MHz": 33.0, "highest_NQR_line_MHz": 18.8}}}, "ground_state": {"method": "r²SCAN+rVV10", "program": "dft", "energy_above_hull_meV_per_atom": 541, "magnetic_order": "none"}, "notes_on_the_results": {"notes": ["By Löwdin's projections, N1's p orbital along the axis of Vzz holds 1.13 electrons, and the two across it 1.06 each on average; N2's p orbital along the axis of Vzz holds 1.12 electrons, and the two across it 1.06 each on average; N3's p orbital along the axis of Vzz holds 1.12 electrons, and the two across it 1.07 each on average. These counts move charge from anions to cations, so they compare only between sites with like neighbours, and to about 0.03 electron. In our tests an imbalance of under 0.2 electron followed the gradient poorly.", "Where the asymmetry is near 1, Vzz's sign and axis say little.", "The remaining notes are on the crystal's structure and ground state.", "Its cell's a ends 6% shorter than in the measured structure from which it began. The calculation leaves out thermal and zero-point expansion.", "In r²SCAN+rVV10, a gap as narrow as this crystal's is often half the real one, or less."]}, "run_times": {"this_property": ["r²SCAN+rVV10 single point with electric field gradients (70 atoms, 60 k-points): 50 s on 16 vCPUs (Intel Xeon).", "r²SCAN+rVV10 single point (70 atoms, 60 k-points): 55 s on 16 vCPUs (Intel Xeon).", "Together these used 28 vCPU-minutes."]}}